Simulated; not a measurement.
{"material": "amorphous Co₈₀B₁₁Si₉", "nominal_atomic_percent": {"B": 11.0, "Co": 80.0, "Si": 9.0}, "how_its_cells_were_made": "The learned potential PET-OMat-S 1.0 cooled 4 melts of about 100 atoms (starting temperature 2500 to 2800 K) at 70 to 76 K/ps, with its pressure corrected to DFT's, to 45% of their starting temperature, and then to 300 K in a few ps. VASP, in r²SCAN at one k-point, with collinear spin from a ferromagnetic start, then relaxed each glass's atoms and volume at 0 K. So fast a quench leaves more disorder than a real glass has, and the composition may really crystallise or unmix.", "cell": "Number 1 of 4. One cell's values scatter about the glass's.", "atoms_in_the_cell": {"B": 11, "Co": 79, "Si": 9}, "structure": {"method": "A learned potential's quench, relaxed in r²SCAN by VASP.", "cubic_cell_side_angstrom": 10.065, "positions_angstrom": {"B": [[3.71, 9.99, 0.96], [4.42, 1.32, 3.85], [9.56, 4.14, 1.02], [7.89, 2.44, 7.64], [3.85, 0.22, 7.86], [4.84, 9.54, 3.94], [2.54, 4.37, 3.92], [6.44, 9.22, 8.88], [7.41, 0.68, 2.32], [0.83, 9.46, 8.72], [7.59, 9.32, 5.2]], "Co": [[8.25, 0.79, 6.36], [5.32, 0.43, 2.14], [3.47, 4.15, 5.75], [2.22, 6.03, 5.26], [2.54, 2.11, 4.42], [1.42, 2.95, 8.7], [8.43, 7.38, 5.41], [5.85, 0.78, 7.14], [10.05, 9.2, 6.83], [1.01, 8.26, 3.0], [6.83, 7.28, 9.14], [4.94, 8.57, 7.68], [7.07, 8.94, 3.26], [4.26, 5.87, 3.84], [6.14, 2.8, 8.74], [6.99, 1.61, 0.64], [5.1, 4.51, 7.45], [2.33, 5.26, 7.73], [9.21, 9.65, 2.18], [2.57, 8.16, 6.83], [8.38, 1.11, 3.99], [9.61, 3.35, 6.94], [1.55, 4.5, 0.34], [6.69, 6.47, 3.95], [4.97, 7.93, 2.71], [4.33, 6.18, 1.1], [3.2, 7.99, 4.39], [0.08, 5.05, 8.73], [9.9, 1.22, 8.04], [8.22, 5.0, 5.28], [0.28, 1.47, 5.54], [4.99, 2.41, 5.67], [3.95, 0.08, 5.72], [6.62, 2.59, 3.03], [9.54, 9.36, 4.54], [7.3, 2.81, 5.71], [5.89, 5.12, 9.66], [8.9, 8.85, 8.89], [4.41, 3.36, 3.59], [7.33, 8.78, 7.11], [9.43, 0.62, 0.19], [2.24, 6.15, 2.69], [0.86, 7.34, 8.24], [0.16, 5.88, 3.93], [2.9, 1.43, 9.76], [8.76, 7.37, 3.03], [5.08, 0.58, 9.5], [3.06, 9.98, 3.11], [0.9, 3.88, 2.64], [6.5, 6.43, 6.71], [6.22, 0.69, 4.68], [8.9, 2.35, 1.96], [5.0, 2.86, 0.96], [5.87, 4.6, 5.15], [7.67, 4.56, 7.8], [7.61, 0.75, 8.69], [4.98, 8.35, 0.3], [0.2, 6.14, 1.49], [0.72, 1.19, 3.14], [2.87, 9.03, 9.22], [5.7, 8.27, 5.26], [8.34, 5.55, 10.03], [0.73, 8.37, 0.37], [2.9, 8.12, 1.54], [2.99, 1.99, 2.03], [0.96, 3.95, 5.13], [7.26, 3.81, 0.9], [6.74, 6.77, 1.52], [0.91, 2.3, 0.82], [1.97, 0.5, 7.4], [5.83, 4.8, 2.43], [8.91, 2.97, 9.42], [8.37, 4.93, 2.64], [4.26, 6.58, 8.66], [3.91, 2.31, 7.75], [7.12, 9.32, 0.72], [0.1, 5.71, 6.5], [2.29, 6.6, 9.94], [3.71, 4.1, 9.46]], "Si": [[8.7, 7.71, 0.75], [8.61, 6.83, 7.74], [1.73, 9.88, 5.06], [1.94, 2.64, 6.6], [0.74, 7.63, 5.32], [3.29, 4.27, 1.86], [1.56, 0.1, 1.28], [9.17, 3.19, 4.14], [4.22, 6.53, 6.26]]}}, "density": {"method": "The volume that VASP's r²SCAN gave after the learned potential's quench.", "known_error": "Against 31 measured amorphous metals it was 3% high on average, and its root-mean-square error in a change was 9%.", "g_per_cm3": 8.19}}